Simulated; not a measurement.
{"formula": "MgBeSn2P4", "space_group": "I-4", "property": "point defect", "of": {"defect": "Mg on Be's site"}, "method": {"name": "r²SCAN supercell at one k-point, searched from several starting structures in PBEsol, corrected for its size, and set against HSE06's band edges", "program": "VASP 6.6.1, with our DFT code for the band edges and the permittivity, and pydefect 0.10.1 for the correction", "known_error": "This sort of defect wasn't checked systematically, but donors' levels deeper than 0.1 eV were 0.4 eV from measured ones on average, and anion vacancies' 0.6 eV; formation energies were 0.5 eV off for Schottky and Frenkel pairs, nearly all in halides, and a like calculation of neutral oxygen vacancies was 0.8 eV off."}, "notes": ["Charges from +2 to −2 were calculated, in a supercell of 48 atoms whose images lie 10.5 Å apart. There, at one mean-value k-point, away from Γ, VASP relaxed 17 defect structures with PBEsol, and then, with r²SCAN, the best at each charge that the defect held. A relaxation stops, often at its first step in the second functional, once it is predicted to gain under 4 meV more in the first or 8 meV in the second, and that gain is counted. One that runs out of steps may have up to 50 meV left. The size correction (after Kumagai and Oba) uses a static permittivity of 11.4 to 11.7 by axis.", "The remaining notes are on the crystal's structure and ground state.", "The gap in r²SCAN is typically 20 to 30% too narrow, by our tests."], "caution": "Some of these results are doubtful; see the notes after them.", "structure": {"cell": {"a": 5.613, "c": 11.34}, "sites": [["Mg", "2a", 0, 0, 0], ["Be", "2c", 0, 0.5, 0.25], ["Sn", "2b", 0, 0, 0.5], ["Sn", "2d", 0, 0.5, 0.75], ["P", "8g", 0.2251, 0.2739, 0.1346]], "relaxed_in": "r²SCAN", "starting_structure": "a calculated one from the Open Quantum Materials Database"}, "values": {"host_band_gap_eV": 1.88, "stable_charges": [0], "transition_levels": [], "formation_energy_with_fermi_level_at_valence_band_top_eV": {"0": 0.05, "-2": 4.36}, "formation_energy_with_fermi_level_in_mid_gap_eV": 0.05, "growth_for_these_energies": {"favours_the_defect": "most", "chemical_potentials_from_elements_at_0_K_eV": {"Mg": -1.23, "Be": -0.77}, "in_equilibrium_with": ["the phases into which the crystal would decompose, in its place", "elemental Sn", "solid BeP₂ from the Materials Project", "solid MgSnP₂ from the Materials Project"]}}, "ground_state": {"method": "r²SCAN", "program": "our DFT code", "energy_above_hull_meV_per_atom": 30, "magnetic_order": "none"}, "notes_on_the_results": {"notes": ["Aligned by the mean electrostatic potential, HSE06's valence-band top lies 0.28 eV below r²SCAN's, and its conduction-band bottom 0.14 eV above r²SCAN's, whose gap is 1.46 eV with the supercell's settings. These values leave out spin–orbit coupling, which narrows the ground state's gap by 0.02 eV. Unless it is said below, a deep level stays put while those edges move, so its depth changes by that edge's shift.", "The defect is neutral at every Fermi level, with no level in the gap. No negative state was found to be stable in the gap (though the crossing (0/−2) lies only 0.28 eV inside the conduction band).", "At a charge of 0, it has 4 P at 2.47 Å, where Be had 4 P at 2.22 Å.", "These energies put the crystal 30 meV per atom above its competing phases of other formulas, which is within the functional's error, so it is taken as level with them, which narrows the chemical potentials' range or fixes them.", "With the Fermi level at the valence-band top, the formation energy is 1.89 eV at a charge of +2. By these runs that charge is never stable, and in a larger cell the defect may not keep it.", "At a charge of −2, where it isn't stable, the last carriers may be the band's own, which only so small a cell holds near the defect. An electron that might trap itself beside it wasn't sought. Only the nearest neighbours are listed, so longer bonds may be left out."]}, "run_times": {"this_property": ["Our DFT code, r²SCAN single point (8 atoms, 4×4×4 k-mesh): 4 s on 4 vCPUs (AMD EPYC).", "Our DFT code, HSE06 single point with band energies (8 atoms, 75 k-points, bands at 3 k-points): 85 s on 16 vCPUs (Intel Xeon).", "Our DFT code, r²SCAN single point with band energies (8 atoms, 5×5×5 k-mesh, bands at 4 k-points): 6 s on 4 vCPUs (Intel Xeon 6975P-C).", "Our DFT code, r²SCAN DFPT Γ-point phonons, permittivity and Born charges with their ground state (8 atoms, 75 k-points, further k-points of its own for the field's response): 62 s on 4 vCPUs (Intel Xeon Platinum 8488C).", "pydefect, finite-size charge corrections, 16 runs: 2 to 4 s each on 4 vCPUs, summing to 37 s.", "Its runs, timed or not, include those on the perfect crystal, and any on an element, but not those behind its hull of competing phases."]}}